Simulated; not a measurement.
{"formula": "Mo3SeCl7", "space_group": "P3m1", "property": "effective masses", "method": {"name": "r²SCAN+U+rVV10 without spin–orbit coupling or phonons, as the bare bands' conductivity masses, averaged over each edge's carriers at 300 K", "program": "The DFT code and BoltzTraP2 26.3.1"}, "notes": ["A carrier's mass is the harmonic mean over directions.", "The distance to the next band is the least at one k-point, among the states within 0.1 eV of the edge.", "The masses are averaged over magnetic domains.", "The moments are held in their order, which a real crystal may have lost at 300 K. Another order, even of nearly the same energy, can halve or double a heavy mass.", "These masses can depend strongly on the U, and with the same U two codes differed by a quarter in one of our tests. Real carriers in such a crystal may hop as small polarons, which are left out.", "The remaining notes are on the crystal's structure and ground state.", "r²SCAN+U+rVV10 can choose the wrong magnetic order, or give one to a crystal that really has none."], "caution": "Some of these results are doubtful; see the notes after them.", "structure": {"cell": {"a": 7.308, "c": 5.859}, "sites": [["Mo", "3d", 0.1668, 0.8332, 0], ["Se", "1a", 0, 0, 0.2512], ["Cl", "1b", "1/3", "2/3", 0.7395], ["Cl", "3d", 0.4938, 0.5062, 0.2329], ["Cl", "3d", 0.8385, 0.1615, 0.7668]], "relaxed_in": "r²SCAN+U+rVV10 (U = 2.7 eV on Mo)", "starting_structure": "a calculated one, made by putting other elements into a structure from the Materials Project or the Crystallography Open Database and relaxing it with the learned potential PET-OMat"}, "values": {"electron_mass_mₑ": 2.0, "electron_masses_by_direction_mₑ": {"in the ab plane": 1.4, "along c": 24}, "electron_density_of_states_mass_mₑ": 4.7, "effective_density_of_conduction_states_at_300_K_per_cm3": 2.6e+20, "distance_to_the_next_conduction_band_of_its_spin_eV": 0.1, "hole_mass_mₑ": 11, "hole_masses_by_direction_mₑ": {"in the ab plane": 14, "along c": 7.0}, "hole_density_of_states_mass_mₑ": 5.9, "effective_density_of_valence_states_at_300_K_per_cm3": 3.6e+20, "distance_to_the_next_valence_band_of_its_spin_eV": 0.35}, "ground_state": {"method": "r²SCAN+U+rVV10", "program": "dft", "energy_above_hull_meV_per_atom": 15, "magnetic_order": "antiferromagnetic"}, "notes_on_the_results": {"notes": ["The magnetic cell is twice as large as the crystal's primitive cell. That folds the bands, so the next band can be the same one, brought from another wavevector.", "The remaining notes are on the crystal's structure and ground state.", "The crystal's relaxation moved far from the starting structure.", "In its magnetic order, a distortion strains the crystal by up to 0.7% and shifts atoms by up to 0.03 Å, which is averaged out in the structure that is given.", "A U works against bonds between atoms of Mo or W, and favours moments in their place. In this crystal, atoms of Mo or W have moments, and their polyhedra share edges or faces. Not all such neighbours really bond. But if these do, their moments, their couplings and the gap may be false, and a form with shorter bonds may be more stable.", "The gap in r²SCAN+U+rVV10 may be too narrow, but a U on Mo or W can also open a gap in a crystal that is really a metal."], "on_the_method": {"known_error": "We have no test on magnets or on bands as narrow as its holes', whose masses depend strongly on the functional and the U, and whose real carriers often hop as small polarons."}}, "run_times": {"this_property": ["r²SCAN+U+rVV10 single point with band energies, 5 runs (22 atoms, 90 k-points, spin-polarised): from 48 s (bands at 33 k-points) to 4.8 min (bands at 215 k-points) on 16 vCPUs, summing to 18 min.", "BoltzTraP2, band interpolation and Boltzmann transport (22 atoms, 14 bands, 472 irreducible k-points): 7 s on 4 vCPUs (AMD EPYC).", "Together these used 4.7 vCPU-hours."]}}